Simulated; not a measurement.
{"formula": "FePd", "space_group": "P4/mmm", "property": "a calculation that gave no result", "of": {"calculation": "a search for hops corrected by DFT", "settings": {"ion": "Fe", "by": "vacancy", "directions": 1}}, "method": {"name": "a search for hops corrected by DFT, for the crystal as relaxed in r²SCAN", "program": "UPET 0.3.1, and the DFT code"}, "notes": ["The remaining notes are on the crystal's structure and ground state.", "r²SCAN puts the magnetic metals Cr, Fe and Co too low in energy beside many of their compounds, so one that has been made can seem unstable, most of all where that element is among its competing phases.", "r²SCAN can give a metal moments that are too large, or that the real one lacks, and can choose the wrong order."], "structure": {"cell": {"a": 2.706, "c": 3.738}, "sites": [["Fe", "1a", 0, 0, 0], ["Pd", "1d", 0.5, 0.5, 0.5]], "relaxed_in": "r²SCAN", "starting_structure": "a calculated one from the Materials Project"}, "ground_state": {"method": "r²SCAN", "program": "dft", "energy_above_hull_meV_per_atom": 3, "magnetic_order": "ferromagnetic"}, "notes_on_the_results": {"notes": ["No barrier is given for Fe by vacancies, since one candidate hop was only screened, and not followed to its saddle, and the learned potential errs too much for this defect to be sure that this hop isn't the lowest. The search ran in the learned potential PET-OMat, in a supercell of 64 atoms that repeats every 10.7 Å, with the crystal's lattice held. The vacancy is neutral, since the crystal is a metal. Energies are counted from the vacancy's lowest form, and the potential's values, with the same correction for the cell's size, are in brackets. Those come from structures that the potential relaxed and DFT didn't. The hop calculated in r²SCAN is one of 2.71 Å along a, with its saddle at 1.07 eV (1.17). The potential's own energies, on structures that it relaxed and DFT didn't, give 1.17 eV. Taken as they stand, DFT's give a path in the ab plane at 1.07 eV, which includes +0.09 eV for the cell's size, from structures that the potential relaxed and DFT didn't. That figure fails a check, so it may be far off, and doesn't count as a value. For such a defect a potential can be much farther from DFT than for a simple ion in a salt. In the supercell the potential has 1.09 eV for the saddle that limits its own easiest path, and on the same structures, with no atom moved, a second potential, MACE-MPA-0, has 1.05 eV."]}, "run_times": {"this_calculation": ["The learned potential PET-OMat, relaxations and nudged elastic bands for a vacancy's hops (63 atoms, at least 3 paths, minima and saddles relaxed again with 255 atoms): 8.5 min on 16 vCPUs (AMD EPYC).", "The learned potential PET-OMat, finite-difference Hessian to precondition DFT's steps, 2 runs (63 atoms): 29 to 30 s each on 4 vCPUs (AMD EPYC).", "r²SCAN single point, 5 runs (63 atoms, 75 k-points, spin-polarised): 7.0 to 10 min each on 16 vCPUs, summing to 43 min.", "Together these used 14 vCPU-hours."]}}